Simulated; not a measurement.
{"formula": "BaMg3Ge2", "space_group": "C2/m", "property": "relaxed structure and formation energy", "method": {"name": "r²SCAN", "program": "dft", "known_error": "On alloys and other crystals with few anions or none in our tests, it missed measured formation enthalpies by 0.05 eV per atom and volumes by 1.5% on average. Its competing phases and elements may have used one too. Put on one zero, their energies agreed within 0.13 meV per atom in nine of ten, but about one magnetic run in fifty ended in another state."}, "notes": ["A learned potential took the relaxation's first steps, and DFT finished it. No distortion of lower symmetry was looked for, except any that an order of spins or orbitals brings, so the crystal may be unstable against one.", "The hull is built from a list of measured and predicted phases of these elements, in the same method. Most of those were relaxed by a learned potential and then loosely by DFT, which in a few left the potential's cell as it was.", "The states at the Fermi level are averaged over about 0.1 eV.", "A label such as Ba1 counts that element's sites, in the structure's order.", "The formation energy is relative to bcc Ba, hcp Mg and diamond Ge.", "Our list of phases has no other structure of this formula, so none was compared."], "structure": {"cell": {"a": 18.268, "b": 4.472, "c": 11.127, "beta": 103.4}, "sites": [["Ba", "2a", 0, 0, 0], ["Ba", "4i", 0.1543, 0, 0.7056], ["Mg", "2d", 0, 0.5, 0.5], ["Mg", "4i", 0.0449, 0, 0.3463], ["Mg", "4i", 0.2139, 0, 0.3923], ["Mg", "4i", 0.3218, 0, 0.0242], ["Mg", "4i", 0.3738, 0, 0.7848], ["Ge", "4i", 0.197, 0, 0.1336], ["Ge", "4i", 0.3545, 0, 0.5352], ["Ge", "4i", 0.4725, 0, 0.2194]], "relaxed_in": "r²SCAN", "before_relaxation": {"source": "a calculated one from the Alexandria database", "space_group": "C2/m", "cell": {"a": 18.371, "b": 4.491, "c": 11.208, "beta": 103.79}, "sites": [["Ba", "2a", 0, 0, 0], ["Ba", "4i", 0.1548, 0, 0.7054], ["Mg", "2d", 0, 0.5, 0.5], ["Mg", "4i", 0.0445, 0, 0.348], ["Mg", "4i", 0.2141, 0, 0.3918], ["Mg", "4i", 0.3229, 0, 0.0253], ["Mg", "4i", 0.374, 0, 0.7861], ["Ge", "4i", 0.1975, 0, 0.1334], ["Ge", "4i", 0.3555, 0, 0.5355], ["Ge", "4i", 0.4719, 0, 0.2177]]}}, "values": {"formation_energy_eV_per_atom": -0.46, "energy_above_hull_meV_per_atom": 48, "cohesive_energy_eV_per_atom": 2.95, "band_gap_eV": 0.0, "states_at_fermi_level_per_eV_per_atom": 0.32, "unenhanced_sommerfeld_coefficient_mJ_per_K2_per_mol_of_atoms": 0.76, "density_g_per_cm3": 4.01, "volume_Å3_per_atom": 24.56, "magnetic_order": "none", "dimensions_of_bonding": 3, "is_polar": false, "nearest_neighbours_Å": {"Mg–Ge": 2.69, "Ba–Ge": 3.43}, "neighbours": {"Ba1": "6 Ge (4 at 3.43 and 2 at 3.56 Å) and 10 Mg (4 at 3.67, 2 at 3.75 and 4 at 4.01 Å)", "Ba2": "6 Ge (4 at 3.46 and 2 at 3.65 Å) and 9 Mg at 3.55 to 3.90 Å", "Mg1": "4 Ge (2 at 2.77 and 2 at 3.04 Å), 4 Mg at 3.04 Å and 4 Ba at 3.90 Å", "Mg2": "4 Ge (2 at 2.81 and 2 at 3.00 Å), 5 Mg (1 at 3.01, 2 at 3.04 and 2 at 3.22 Å) and 2 Ba at 3.55 and 3.75 Å", "Mg3": "4 Ge (1 at 2.69, 2 at 2.77 and 1 at 2.82 Å), 5 Mg (1 at 3.01, 2 at 3.16 and 2 at 3.32 Å) and 3 Ba (2 at 3.63 and 1 at 3.88 Å)", "Mg4": "4 Ge (2 at 2.81, 1 at 2.82 and 1 at 3.09 Å), 3 Mg (1 at 3.03 and 2 at 3.39 Å) and 5 Ba (2 at 3.69, 2 at 4.01 and 1 at 4.11 Å)", "Mg5": "4 Ge (1 at 2.72, 1 at 2.82 and 2 at 2.84 Å), 5 Mg (1 at 3.03, 2 at 3.16 and 2 at 3.22 Å) and 3 Ba (2 at 3.67 and 1 at 3.90 Å)", "Ge1": "6 Mg (2 at 2.81, 2 at 2.82 and 2 at 2.84 Å) and 3 Ba (1 at 3.56 and 2 at 3.65 Å)", "Ge2": "7 Mg at 2.69 to 3.00 Å and 2 Ba at 3.46 Å", "Ge3": "5 Mg at 2.81 to 3.09 Å and 4 Ba (2 at 3.43 and 2 at 3.46 Å)"}, "shortest_distances_of_other_pairs_Å": {"Ge–Ge": 3.67}, "lowest_mixture_of_other_formulas": [{"formula": "Ba5Mg19Ge12", "space_group": "P-62m", "share_of_atoms": 0.857, "formation_energy_eV_per_atom": -0.485, "structure_is_by_analogy": true}, {"formula": "BaMgGe", "space_group": "P4/nmm", "share_of_atoms": 0.143, "formation_energy_eV_per_atom": -0.643, "structure_is_from": "the Materials Project"}], "energy_above_that_mixture_meV_per_atom": 48}, "notes_on_the_results": {"notes": ["The relaxed crystal is itself among the listed phases, one from Alexandria.", "No lower state came from starting with parallel or opposed spins."]}, "run_times": {"relaxation_and_ground_state": ["The learned potential PET-MAD, first guess at the structure, which DFT may not use (18 atoms): 14 s on 4 vCPUs (Intel Xeon).", "r²SCAN single point, 3 runs (18 atoms): from 15 s (96 k-points, light settings) to 3.5 min (240 k-points) on 4 vCPUs, summing to 4.1 min.", "r²SCAN single point, 6 runs (spin-polarised, light settings): from 11 s (18 atoms, 96 k-points) to 23 s (36 atoms, 48 k-points) on 16 vCPUs (AMD EPYC), summing to 97 s.", "r²SCAN single point (36 atoms, 48 k-points, spin-polarised, light settings): 4 s on one H100 GPU.", "r²SCAN relaxation, 2 runs (18 atoms, 4 steps): 16 s (108 k-points) and 31 s (240 k-points) on 16 vCPUs.", "r²SCAN single point with band energies (18 atoms, 120 k-points, bands at 138 k-points): 3 s on one H100 GPU.", "Together these used 56 vCPU-minutes and 7 s of an H100."]}}